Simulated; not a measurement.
{"formula": "Ba2SiSe4", "space_group": "P2_1/m", "property": "point defect", "of": {"defect": "interstitial Ba"}, "method": {"name": "r²SCAN+rVV10 supercell at one k-point, searched from several starting structures in PBEsol, corrected for its size, and set against HSE06's band edges", "program": "VASP 6.6.1, with our DFT code for the band edges and the permittivity, and pydefect 0.10.1 for the correction", "known_error": "This sort of defect wasn't checked systematically, but donors' levels deeper than 0.1 eV were 0.4 eV from measured ones on average, and anion vacancies' 0.6 eV; formation energies were 0.5 eV off for Schottky and Frenkel pairs, nearly all in halides, and a like calculation of neutral oxygen vacancies was 0.8 eV off."}, "notes": ["Charges from +2 to −2 were calculated, in a supercell of 56 atoms whose images lie 11.8 Å apart. There, at one mean-value k-point, away from Γ, VASP relaxed ten defect structures with PBEsol, and then, with r²SCAN+rVV10, the best at each charge that the defect held. A relaxation stops, often at its first step in the second functional, once it is predicted to gain under 4 meV more in the first or 8 meV in the second, and that gain is counted. One that runs out of steps may have up to 50 meV left. The size correction (after Kumagai and Oba) uses a static permittivity of 10.3 to 18.2 by axis.", "Only its likeliest places were calculated, so a lower one may have been missed. Only the nearest neighbours are listed, so longer bonds may be left out.", "The remaining notes are on the crystal's structure and ground state.", "The gap in r²SCAN+rVV10 is typically 20 to 30% too narrow, by our tests."], "caution": "Some of these results are doubtful; see the notes after them.", "values": {"stable_charges": null, "transition_levels": null, "formation_energy_with_fermi_level_at_valence_band_top_eV": null, "formation_energy_with_fermi_level_in_mid_gap_eV": null}, "structure": {"cell": {"a": 6.878, "b": 7.03, "c": 9.194, "beta": 109.24}, "sites": [["Ba", "2e", 0.2088, 0.25, 0.0415], ["Ba", "2e", 0.2956, 0.25, 0.5813], ["Si", "2e", 0.8007, 0.25, 0.2148], ["Se", "2e", 0.589, 0.25, 0.3595], ["Se", "2e", 0.6444, 0.25, 0.9534], ["Se", "4f", 0.0112, 0.5052, 0.277]], "relaxed_in": "r²SCAN+rVV10", "starting_structure": "a calculated one from the Materials Project"}, "ground_state": {"method": "r²SCAN+rVV10", "program": "our DFT code", "energy_above_hull_meV_per_atom": 0, "magnetic_order": "none"}, "notes_on_the_results": {"notes": ["The band edges are HSE06's, by our DFT code, 3.2 eV apart. Aligned by the mean electrostatic potential, HSE06's valence-band top lies 0.31 eV below r²SCAN+rVV10's, and its conduction-band bottom 0.18 eV above r²SCAN+rVV10's, whose gap is 2.76 eV with the supercell's settings. Unless it is said below, a deep level stays put while those edges move, so its depth changes by that edge's shift.", "The defect's levels aren't settled, since at a charge of −2 the whole cell rearranged. Started from the same rearrangement, the perfect supercell gains nothing that matters in PBEsol, so the rearrangement is the defect's own, and reaches too far for this cell.", "The study goes on without counting those runs of the defect, so none of the numbers below is settled. That leaves no calculated state at a charge of −2, though one there may be stable. It may lie far lower, so any formation energy below may be far too high, and any charge beyond those that were calculated is a guess. As the Fermi level rises through the gap, the defect's charge goes from +2 to 0, then −1. (+2/0) lies 2.32 eV above the valence-band top and 0.93 eV below the conduction-band bottom. It takes more than one electron at once (negative U), and there the charge +1 lies 0.17 eV higher. (0/−1) lies 2.99 eV above the valence-band top and 0.26 eV below the conduction-band bottom. At a charge of −1 the electron has a wide orbital made of the band's own states, so that electron's energy is counted from the conduction-band bottom, and moves with it from r²SCAN to HSE06.", "At a charge of +2, it has 6 Se at 2.96 to 3.37 Å and 1 Ba at 3.42 Å, and one Ba atom has moved 1.2 Å away from it. At a charge of 0, it has 6 Se at 2.94 to 3.37 Å and 1 Ba at 3.45 Å, and one Ba atom has moved 1.3 Å away from it. At a charge of −1, with one unpaired electron and 39% of the atoms' spin on two Ba, it has 6 Se at 2.94 to 3.37 Å and 1 Ba at 3.39 Å, and one Ba atom has moved 1.3 Å away from it.", "Formation energy, not settled: 3.59 eV with the Fermi level in mid-gap (0.34 eV at the valence-band top and 4.72 eV at the conduction-band bottom), under the conditions of growth that favour the defect most, with a chemical potential, counted from the element at 0 K, of −3.57 eV for Ba, in equilibrium with elemental Si and solid BaSe from the Materials Project. Under the conditions that favour it least, it costs 1.69 eV more.", "At a charge of 0 the defect can capture a hole from the valence-band top, which frees 2.15 eV. Its luminescence isn't settled, since its levels aren't, so these numbers are only for information. The atoms then move, by 4.9 amu^½ Å in mass-weighted distance, and give 0.62 eV to phonons, so the emission peaks at 1.53 eV. Of that relaxation, 0.12 eV is the correction for the cell's size, mostly for the ions' polarisation beyond it. The motion and its forces are only those within the cell. By the forces that set off that motion, the phonons' mean energy is 27 meV, and so the Huang–Rhys factor is 23. That makes the band 0.30 eV wide at half its height in the cold, and 0.44 eV at 300 K. The two states' parabolas cross 0.94 eV up, which is the classical barrier to capture without light. Any error in HSE06's gap passes into these energies. This capture is at the level (+1/0), 2.15 eV above the valence-band top and 1.10 eV below the conduction-band bottom. That isn't among the levels above, since the state at a charge of +1 misses being stable by 0.17 eV where it comes nearest. In that state, with one unpaired electron and 73% of the atoms' spin on one Si and two Se, it has 6 Se at 2.95 to 3.36 Å and 1 Ba at 3.44 Å, and one Ba atom has moved 1.3 Å away from it.", "At a charge of −2 at least one starting structure didn't settle, or rearranged the whole cell, and is left out. At a charge of −1 the defect has more electrons than its kind usually holds. The extra electrons may be trapped on the host's atoms beside it, and no run shows whether they would be lower if trapped far away.", "These further numbers aren't settled. A state at a charge of −2 isn't counted, since the whole cell rearranged. If it is counted, then by r²SCAN+rVV10's own states, at +2, +1, 0, −1 and −2, (0/−2) lies 0.52 eV below the conduction-band bottom.", "The remaining notes are on the crystal's structure and ground state.", "Learned potentials relaxed some other structures of this formula and put them higher, and DFT didn't calculate them, so one may still be lower."]}, "run_times": {"this_property": ["Our DFT code, r²SCAN single point, 2 runs (14 atoms): 5 s (24 k-points) and 21 s (96 k-points) on 4 vCPUs.", "Our DFT code, r²SCAN single point with band energies, 4 runs (14 atoms): from 14 s (24 k-points, bands at 11 k-points) to 31 s (24 k-points, bands at 75 k-points) on 4 vCPUs, summing to 90 s.", "Our DFT code, HSE06 single point with band energies (14 atoms, 24 k-points, bands at 1 k-point): 2.8 min on 16 vCPUs (AMD EPYC).", "Our DFT code, r²SCAN DFPT Γ-point phonons, permittivity and Born charges with their ground state (14 atoms, 36 k-points, 96-point k-mesh for the density and further k-points of its own for the field's response): 2.9 min on 16 vCPUs (AMD EPYC).", "pydefect, finite-size charge corrections, 14 runs: 2 to 3 s each on 4 vCPUs (AMD EPYC), summing to 33 s.", "Its runs, timed or not, include those on the perfect crystal, and any on an element, but not those behind its hull of competing phases."]}}